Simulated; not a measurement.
{"material": "amorphous Sc₀.₉P₀.₁O₁.₆ on GaN", "family": "amorphous insulators on GaN and silicon carbide", "design": {"channel": "GaN", "host": "Sc", "guest": "P", "share": 0.1, "nitrogen": 0}, "what": "band alignment of amorphous Sc₀.₉P₀.₁O₁.₆ on GaN(0001)", "method": "The line-up is the mean of 10 stacks in r²SCAN, and the insulator's edges are the median of 6 vibrating cells in dielectric-dependent PBE0. All were quenched with the learned potential PET-MAD. The channel's edges are HSE06's, with spin–orbit coupling. The code is our DFT code, but for the channel's lattice and spin–orbit shift and the permittivity, which are VASP's. The interfaces are abrupt, with no interlayer. A stack has a gap if r²SCAN gives it over 0.3 eV at its one k-point. The others are averaged in, and the barriers are unsound if they are the majority. VASP is version 6.6.1, in our patched build r9 for the channel, and our patched build r10 for the permittivity. Stacks and cells of the glass are tested by their structures, with limits of our own, and those that fail are left out of the means. A stack fails if no chain of bonds leads through its insulator, if it holds a molecule of N₂, or if it partly crystallised. A cell of the glass fails for either of the last two reasons, and also counts as partly crystallised if neighbouring cations' bond-order vectors q₆ overlap by over 0.5 on average. One with a bond between two anions is also run in r²SCAN on 2×2×2 k-points, and fails unless it has a gap of at least 0.5 eV there. Any that fail several tests are counted under only one. The method's own check against measurements was made without these tests. In 2 of the 6 cells of the glass that count, the conduction edge passes over a different number of empty levels in the snapshot than at rest, so its shift with the vibrations is partly a change of level. PET-MAD gives forces in two ways, as the gradient of its energy and by a quicker direct prediction, which needn't agree with it. The glass alone was quenched with the gradient. The stacks, and the glasses in the method's own check against measurements, were quenched with the direct forces. On average, the middles of the stacks' films are 87% as dense as the glass. The optical permittivity is from r²SCAN in VASP.", "check_against_measurements": {"summary": "Barriers for holes were compared with 18 photoemission values from three groups, mostly of simple oxides on GaN. A change of insulator within one group's values was 0.63 eV off, against 1.03 eV for predicting no change, but among the metal oxides alone it was hardly better than predicting no change. Barriers for electrons failed the same check (1.6 eV off, no better than no change), and oxynitrides, the interface's own dipole and the other properties are unchecked.", "properties": {"barrier for holes": {"bar": "missed, with an error in a change of 0.63 eV, where 0.5 was allowed and predicting no change gives 1.03", "least_change_taken_as_resolved": "0.65 eV"}}, "failed": {"barrier for electrons": "an error in a change of 1.63 eV, against a bar of 0.50 and 1.60 for predicting no change"}}, "known_limit": "Against 12 measured cases on GaN and SiC, ten of this method's conduction edges were within about 0.8 eV, as often high as low. MgO's was about 3 eV too low, and that of an oxide of Al and Ti 1.5 eV too high. So a change in the barrier for electrons between insulators was no better than predicting none.", "caveats": ["By our own rule, a cell is partly crystallised if its cations' strongest Bragg peak is over half a perfect crystal's. Glassy ones have 0.15 to 0.4 of it, and some lie between.", "The hybrid's gaps of these glasses can miss those of real films by about 2 eV either way. Silica's is 9.9 eV against a measured 8.9 (Afanas'ev and Stesmans, 2000), and MgO's barriers on GaN are 2.3 eV for holes and 0.1 for electrons, against a measured 1.2 and 2.8 (Supardan and colleagues, 2019)."], "percent_of_stacks_with_a_gap": 100.0, "channel_gap_ev": 3.154, "values": {"electron_barrier_ev": 2.17, "hole_barrier_ev": 0.987, "insulator_gap_ev": 6.311, "density_g_cm3": 3.462, "optical_permittivity": 3.839}, "standard_errors_of_sampling": {"electron_barrier_ev": 0.123, "hole_barrier_ev": 0.117, "insulator_gap_ev": 0.061, "density_g_cm3": 0.036, "optical_permittivity": 0.027}, "tests_of_the_structures": {"stacks": {"calculated": 10, "passed": 10}, "cells_of_the_glass": {"calculated": 6, "passed": 6}}, "definitions": "The barrier for holes is the channel's valence edge less the insulator's, and that for electrons is the insulator's conduction edge less the channel's. By our own rule, the glass's valence edge passes over one filled level for every 20 anions, which in oxides usually puts it 0.2 to 0.7 eV under the highest, and with nitrogen can put it further. Its conduction edge passes over up to as many empty levels that are spread over fewer than ten atoms.", "run_times": ["r²SCAN and HSE06 on the channel's crystal in our DFT code (4 atoms): 11 s on 16 vCPUs (Intel Xeon).", "melt and quench of the insulator on the channel with PET-MAD, 10 runs (286 atoms): 876 to 4,459 s each on 16 vCPUs (AMD EPYC, Intel Xeon).", "r²SCAN relaxation of the stack in our DFT code, 10 runs (376 atoms): 408 to 824 s each on 16 vCPUs (AMD EPYC, Intel Xeon).", "melt, quench and vibrations of the glass with PET-MAD, on its energy's gradient, 6 runs (104 atoms): 3,085 to 3,233 s each on 4 vCPUs (AMD EPYC).", "r²SCAN relaxation of the glass in our DFT code, 6 runs (104 atoms): 100 to 239 s each on 16 vCPUs (AMD EPYC).", "levels of the glass in our DFT code, once with HSE06 and twice with dielectric-dependent PBE0, 6 runs (104 atoms): 228 to 340 s each on 16 vCPUs (AMD EPYC, Intel Xeon)."]}